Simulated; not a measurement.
{"formula": "Ga3AlO6", "space_group": "P-1", "property": "a calculation that gave no result", "of": {"calculation": "a search for hops in a learned potential", "settings": {"ion": "Al", "by": "vacancy"}}, "method": {"name": "a search for hops in a learned potential, for the crystal as relaxed in r²SCAN", "program": "UPET 0.3.1, and the DFT code"}, "notes": ["The remaining notes are on the crystal's structure and ground state.", "The gap in r²SCAN is typically 20 to 30% too narrow, by our tests."], "structure": {"cell": {"a": 6.001, "b": 6.244, "c": 6.498, "alpha": 71.31, "beta": 62.51, "gamma": 76.06}, "sites": [["Ga", "2i", 0.0764, 0.3186, 0.1892], ["Ga", "2i", 0.1054, 0.1787, 0.7049], ["Ga", "2i", 0.401, 0.8149, 0.2957], ["Al", "2i", 0.4206, 0.6808, 0.8207], ["O", "2i", 0.0618, 0.6551, 0.0613], ["O", "2i", 0.1294, 0.9929, 0.248], ["O", "2i", 0.2335, 0.3286, 0.3884], ["O", "2i", 0.2851, 0.6709, 0.6145], ["O", "2i", 0.3706, 0.998, 0.7633], ["O", "2i", 0.4497, 0.352, 0.9365]], "relaxed_in": "r²SCAN", "starting_structure": "an ordered model of a disordered alloy, made by putting other elements into a structure from the Materials Project or the Crystallography Open Database and relaxing it with the learned potential PET-OMat"}, "ground_state": {"method": "r²SCAN", "program": "dft", "energy_above_hull_meV_per_atom": 3, "magnetic_order": "none"}, "notes_on_the_results": {"notes": ["No barrier is given for Al by vacancies, since the search in the learned potential failed to reach the saddle of a hop that may decide the barrier, and a second search, in PET-OMat, gave no sound path either. So DFT had no sound path to calculate. The search ran in the learned potential PET-MAD, in a supercell of 80 atoms that repeats every 9.4 Å, with the crystal's lattice held. The vacancy and its saddles were then relaxed again in a cell of 320 atoms (15.1 Å), whose energies are given. The potential has no notion of charge. The vacancy can rest in several forms. The lowest turned up only along one of the paths, and is on a single site. Another, which is 0.84 eV lower, is on a single site. Those heights are against the first, which is the lowest in the cell of 80 atoms, but not in a larger one. Energies are counted from the vacancy's lowest form. The lowest hops are one of 3.01 Å along [1 −2 2], with its saddle at 2.78 eV (3.61 in the smaller cell); one of 4.66 Å, at 3.44 eV (4.69 in the smaller cell); one of 5.68 Å, at 4.79 eV. Of 11 candidate hops, 3 were followed to a saddle. As the potential relaxes them, without DFT, the hops that it followed to a saddle cross the crystal along [0 1 −1] at 3.44 eV, which fails a check and may be far off. That figure doesn't count as a value. Halfway along, and roughly relaxed by the potential in the smaller cell, 2 hops whose saddles weren't reached lie at 2.21 eV and 3.27 eV. The search broke down there, so that is no result. Their bands had their highest images at 23.83 eV and 4.97 eV when given up, which is no result either. The search was then repeated with PET-OMat as the potential. As the potential relaxes them, without DFT, the hops that it followed to a saddle cross the crystal along [0 1 −1] at 3.66 eV, which is at best an upper limit. That figure doesn't count as a value. Halfway along, and roughly relaxed by the potential in the smaller cell, one hop whose saddle wasn't reached lies at 2.75 eV. The search broke down there, so that is no result. Its band had its highest image at 41.29 eV when given up, which is no result either. Every barrier, place, length and energy here, but the perfect crystal's, comes from structures that the learned potential relaxed and DFT didn't. Fixed settings of the search for hops, unless a run says otherwise: BFGS relaxes the defect's forms to 0.015 eV/Å or for 150 steps, whichever comes first. A band starts with 5 to 9 images between its ends, and has springs of 1 eV/Å² and the improved tangent. FIRE moves it to 0.3 eV/Å or for 25 steps, and then, with its top image climbing and looser limits for the others, to 0.04 eV/Å or for 80 steps. A band that passes a resting place is split there. A top image that hasn't settled is then moved on its own, by BFGS. A hop is given up if its ends relax to other places, if over 0.12 eV/Å is left on its top image, or if an atom jumps over 2.2 Å between images. In a larger cell BFGS relaxes each form and saddle to 0.01 eV/Å or for 110 steps, with a saddle kept from moving along its band. Any band still running 120 minutes into the search is stopped, and so is any relaxation at 180 minutes. Within one search, any second potential only recalculates the energies, with no atom moved, and its figures aren't given here."]}, "run_times": {"this_calculation": ["The learned potential PET-MAD, relaxations and nudged elastic bands for a vacancy's hops (79 atoms, at least 3 paths, minima and saddles relaxed again with 319 atoms): 38 min on 16 vCPUs (AMD EPYC).", "The learned potential PET-OMat, relaxations and nudged elastic bands for a vacancy's hops (79 atoms, at least 3 paths, minima and saddles relaxed again with 319 atoms): 23 min on 16 vCPUs (Intel Xeon).", "Together these used 16 vCPU-hours."]}}